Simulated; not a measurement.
{"material": "A free film of monoclinic (P2₁/c) ZrO2 with (-111) faces, 6 layers of cations thick, at its crystal's own lattice, with 2 × (H2O taken up) on each face of the cell, doped with 1 × (1 Sr for Zr and 1 O vacancy) in the cell", "series": ["A free film of monoclinic (P2₁/c) ZrO2 with (-111) faces, 6 layers of cations thick, at its crystal's own lattice, with both faces ended alike, doped with 1 × (1 Sr for Zr and 1 O vacancy) in the cell. What changes is the ending.", "A free film of a compound in the phase monoclinic (P2₁/c) with (-111) faces, 6 layers of cations thick, at its crystal's own lattice, with 2 × (H2O taken up) on each face of the cell, doped with 1 × (1 Sr for the host's cation and 1 O vacancy) in the cell. What changes is the compound.", "A free film of monoclinic (P2₁/c) ZrO2 with (-111) faces, 6 layers of cations thick, at its crystal's own lattice, with 2 × (H2O taken up) on each face of the cell, doped with 1 × (a dopant's neutral group) in the cell. What changes is the dopant.", "A free film of ZrO2, 6 layers of cations thick, with 4 in each, at its crystal's own lattice, with 2 × (H2O taken up) on each face of the cell, doped with 1 × (1 Sr for Zr and 1 O vacancy) in the cell. What changes is the phase and its face."], "method": "Plane-wave PAW DFT in VASP 6.6.1, with static nuclei and a 600 eV cutoff, on a neutral periodic film of Zr23SrO51H8 with 14 Å of vacuum and a dipole correction. It was cut from the crystal's r²SCAN+rVV10 structure (indexed on a cell of 5.130, 5.234 and 5.291 Å at 90.0°, 99.1° and 90.0°), with a face of 6.760 × 7.328 Å at 63.6°. Energies are on a 1×2 k-mesh that is shifted off Γ. Levels are on a 2×2 one with Γ, which can miss a band's edge, and so are HSE06's energies, as differences from r²SCAN+rVV10's. One-shot HSE06 is HSE06's energy and levels on r²SCAN+rVV10's orbitals, without self-consistency. There is no vibrational energy, substrate or electrode. The cell has 24 cation sites, 4 in each layer, so the dopants aren't dilute. At each depth the learned potential PET-MAD, with an electrostatic term of ours, searched their sites and surroundings, from the undoped film's r²SCAN+rVV10 structure. The dopants stay in the named layers of cations, or for an anion beside them, and anything that only balances their charge may lie about a layer further. The middle is only 2 layers under a face's, so it isn't the bulk. It is both central layers, which dopants may share, so the sign of the vacuum's step there can depend on which the search took. The faces' water and hydroxyls start as in the undoped film. Their protons may move, and their O may be replaced or taken, but they weren't otherwise searched again. A vacancy is the undoped film's site that ends empty, so one at an adsorbed water's or hydroxyl's place means that this has filled the vacancy in the lattice. r²SCAN+rVV10 relaxed the lowest few, with every atom free and steps from PET-MAD, and the other functionals' values are single points on the lowest that keeps the phase, or failing that the lowest. For the solution energy the undoped film takes up 1 cation of rock-salt SrO and gives off 1 cation of monoclinic ZrO2. By our own mark, a doped film keeps its phase if the bonds of the half of its cations that lie furthest from the dopants are, as vectors, within 0.16 Å of the undoped film's on average.", "known_errors": ["r²SCAN+rVV10's segregation energies, against 4 estimated from annealed surfaces (Y in ZrO2 and Al2O3, Ca in MgO and Mg in Al2O3): 143% off on average (our mark is 50%), and 3 are too large in size; 4 of 4 have the right sign. This missed our marks. Their trends across dopants, and the solution energies, are unchecked.", "The crystals' ionisation energies in HSE06, one-shot or self-consistent, against 9 from photoemission on oxides and GaN: 7% off on average (our mark is 10%), and 3 are too large in size; the changes between them are 71% off (mark 50%), and 24 of 27 go the right way. This missed our marks.", "A search with twice the effort, from another seed, found a lower form, by over 0.05 eV a cell, in 3 of 35 of the dopants' depths that keep their phase. The largest gain was 1.05 eV a cell, or 70% of their mean solution energy.", "With hydrogen on the faces, the levels depend on which of several nearly tied arrangements is lowest. In 33 of our first 94 watered films with several forms, those within 0.1 eV of each other differed by over 0.5 eV in the vacuum's step, and by up to 1.9 eV, or 30% of an ionisation energy.", "In PBEsol, Quantum ESPRESSO's energies for each area differ from VASP's by 1.1% on average, in 82 of our bare films.", "On average over the 319 of our bare ZrO2 films that had both, one-shot HSE06 differs from self-consistent HSE06 by 0.2% in the energy for each area, +0.05 eV (+0.6%) in the ionisation energy and +0.12 eV (+2.4%) in the gap.", "A dopant's own empty level may be further off. One-shot gaps are wider than self-consistent ones by 10% in TiO2, 32% in CeO2, and within 5% of them in our other compounds that had both.", "A doped film often has several nearly tied forms, and which is lowest can change the vacuum's step by 1 eV, or as much as its whole size."], "doubts": ["Some of these results are doubtful; see the notes after them."], "thickness_at_the_crystal's_density_nm": 1.9, "segregation_energy_eV_per_Sr": {"about": "The film's energy with the dopants there, over that with them in its middle.", "in the top layer": {"r²SCAN+rVV10": -2.15, "r²SCAN": -2.061, "PBEsol": -1.902, "LDA": -2.054, "one-shot HSE06": -2.032, "methods_agree_on_the_sign": "yes"}, "in the second layer": {"r²SCAN+rVV10": -0.211, "r²SCAN": -0.181, "PBEsol": -0.249, "LDA": -0.334, "one-shot HSE06": -0.228, "methods_agree_on_the_sign": "yes"}}, "about_the_edges": "Against the vacuum beside each face. The film's own edges are its last filled and first empty levels, wherever in the film they lie.", "the_undoped_film's_own_edges_eV": {"r²SCAN+rVV10": {"top": {"ionisation_energy": 6.61, "electron_affinity": 2.41}, "bottom": {"ionisation_energy": 6.61, "electron_affinity": 2.41}, "gap": 4.2}, "one-shot HSE06": {"top": {"ionisation_energy": 7.34, "electron_affinity": 1.97}, "bottom": {"ionisation_energy": 7.34, "electron_affinity": 1.97}, "gap": 5.37}}, "about_the_sites": "Coordinations are Hoppe's effective ones, with their weighted bond lengths, and charges are Bader's. A vacancy's place is the undoped film's O site that is left over when the others are paired with the doped film's anions. Those often move so that two or more sites share the vacancy, and another of them, a few Å away, could then as well have been given.", "with_the_dopants": {"in the top layer": {"search": "PET-MAD relaxed 1007 starts, of which 0 left the phase, and r²SCAN+rVV10 relaxed 3. Of PET-MAD's starts, 1 came from the forms that like dopants or hosts take. The others ended +0.02 and +0.17 eV from this one.", "r²SCAN+rVV10_change_in_the_bonds_far_from_them_A": 0.01, "that_change_in_each_layer_from_the_top_A": [0.52, 0.1, 0.04, 0.02, 0.01, 0.0], "solution_energy_eV_per_Sr": {"r²SCAN+rVV10": -0.637, "r²SCAN": -0.597, "PBEsol": -0.531, "LDA": -0.639, "one-shot HSE06": -0.581, "methods_agree_on_the_sign": "yes"}, "change_from_the_undoped_film_in_the_top's_vacuum_over_the_bottom's_eV": {"r²SCAN+rVV10": -0.85, "r²SCAN": -0.85, "PBEsol": -0.84, "LDA": -0.83}, "the_film's_own_edges_eV": {"r²SCAN+rVV10": {"top": {"ionisation_energy": 5.8, "electron_affinity": 1.58}, "bottom": {"ionisation_energy": 6.64, "electron_affinity": 2.42}, "gap": 4.22}, "one-shot HSE06": {"top": {"ionisation_energy": 6.53, "electron_affinity": 1.14}, "bottom": {"ionisation_energy": 7.37, "electron_affinity": 1.98}, "gap": 5.39}}, "r²SCAN+rVV10_sites": [{"what": "Sr", "depth_under_the_top_layer_A": -0.93, "coordination": 6.7, "bond_A": 2.508, "bader_charge_e": 1.65}, {"what": "O vacancy", "depth_under_the_top_layer_A": -2.19, "distances_to_those_before_A": [3.84]}]}, "in the second layer": {"search": "PET-MAD relaxed 895 starts, of which 0 left the phase, and r²SCAN+rVV10 relaxed 3. The others ended +0.10 and +0.12 eV from this one.", "r²SCAN+rVV10_change_in_the_bonds_far_from_them_A": 0.02, "that_change_in_each_layer_from_the_top_A": [0.23, 0.53, 0.1, 0.03, 0.01, 0.0], "solution_energy_eV_per_Sr": {"r²SCAN+rVV10": 1.303, "r²SCAN": 1.284, "PBEsol": 1.122, "LDA": 1.081, "one-shot HSE06": 1.223, "methods_agree_on_the_sign": "yes"}, "change_from_the_undoped_film_in_the_top's_vacuum_over_the_bottom's_eV": {"r²SCAN+rVV10": -0.62, "r²SCAN": -0.62, "PBEsol": -0.56, "LDA": -0.56}, "the_film's_own_edges_eV": {"r²SCAN+rVV10": {"top": {"ionisation_energy": 6.03, "electron_affinity": 2.14}, "bottom": {"ionisation_energy": 6.64, "electron_affinity": 2.76}, "gap": 3.89}, "one-shot HSE06": {"top": {"ionisation_energy": 6.76, "electron_affinity": 1.69}, "bottom": {"ionisation_energy": 7.38, "electron_affinity": 2.3}, "gap": 5.07}}, "r²SCAN+rVV10_sites": [{"what": "Sr", "depth_under_the_top_layer_A": 3.2, "coordination": 7.5, "bond_A": 2.476, "bader_charge_e": 1.6}, {"what": "O vacancy", "depth_under_the_top_layer_A": 2.99, "distances_to_those_before_A": [3.67]}]}, "in the middle": {"search": "PET-MAD relaxed 572 starts, of which 1 left the phase, and r²SCAN+rVV10 relaxed 3. The others ended +0.00 and +0.00 eV from this one.", "r²SCAN+rVV10_change_in_the_bonds_far_from_them_A": 0.04, "that_change_in_each_layer_from_the_top_A": [0.09, 0.16, 0.55, 0.14, 0.02, 0.01], "solution_energy_eV_per_Sr": {"r²SCAN+rVV10": 1.513, "r²SCAN": 1.464, "PBEsol": 1.371, "LDA": 1.415, "one-shot HSE06": 1.451, "methods_agree_on_the_sign": "yes"}, "change_from_the_undoped_film_in_the_top's_vacuum_over_the_bottom's_eV": {"r²SCAN+rVV10": -0.05, "r²SCAN": -0.05, "PBEsol": -0.04, "LDA": -0.05}, "the_film's_own_edges_eV": {"r²SCAN+rVV10": {"top": {"ionisation_energy": 6.6, "electron_affinity": 2.59}, "bottom": {"ionisation_energy": 6.65, "electron_affinity": 2.65}, "gap": 4.0}, "one-shot HSE06": {"top": {"ionisation_energy": 7.34, "electron_affinity": 2.16}, "bottom": {"ionisation_energy": 7.39, "electron_affinity": 2.22}, "gap": 5.18}}, "r²SCAN+rVV10_sites": [{"what": "Sr", "depth_under_the_top_layer_A": 6.46, "coordination": 6.4, "bond_A": 2.451, "bader_charge_e": 1.6}, {"what": "O vacancy", "depth_under_the_top_layer_A": 6.16, "distances_to_those_before_A": [1.68]}]}}, "r²SCAN+rVV10_structure_with_the_dopants_in_the_top_layer": {"cell_A": [[6.76, 0.0, 0.0], [3.255, 6.566, 0.0], [0.0, 0.0, 34.5]], "fractional_positions": {"H": "0.5768 0.9383 0.7977; 0.9081 0.5935 0.7957; 0.4153 0.4150 0.7919; 0.2671 0.9859 0.7074; 0.0039 0.5232 0.2250; 0.4809 0.1779 0.2081; 0.7328 0.0258 0.2068; 0.1743 0.1208 0.2023", "O": "0.0600 0.5510 0.7883; 0.5442 0.8463 0.7821; 0.4416 0.4466 0.7659; 0.8085 0.0122 0.7623; 0.0814 0.1736 0.7445; 0.7863 0.5391 0.7291; 0.4825 0.1864 0.7137; 0.0434 0.6982 0.7104; 0.3908 0.8520 0.7029; 0.7972 0.2168 0.6782; 0.1432 0.3529 0.6686; 0.7009 0.8762 0.6631; 0.3927 0.5271 0.6532; 0.1148 0.8983 0.6373; 0.7938 0.5467 0.6246; 0.3534 0.0702 0.6184; 0.7075 0.1995 0.6069; 0.1013 0.5895 0.5892; 0.4531 0.7200 0.5782; 0.0132 0.2426 0.5707; 0.6962 0.8906 0.5589; 0.4176 0.2639 0.5448; 0.1018 0.9114 0.5330; 0.6591 0.4379 0.5273; 0.0161 0.5622 0.5163; 0.4041 0.9581 0.4967; 0.7580 0.0861 0.4854; 0.3180 0.6073 0.4798; 0.0014 0.2555 0.4672; 0.7244 0.6304 0.4541; 0.4063 0.2782 0.4407; 0.9661 0.8011 0.4355; 0.3233 0.9236 0.4249; 0.7047 0.3321 0.4044; 0.0619 0.4537 0.3938; 0.6220 0.9745 0.3882; 0.3063 0.6212 0.3736; 0.0289 0.9978 0.3642; 0.7093 0.6468 0.3487; 0.2675 0.1704 0.3436; 0.6376 0.2762 0.3321; 0.0046 0.7035 0.3131; 0.3650 0.8279 0.3036; 0.9238 0.3495 0.2957; 0.6028 0.9881 0.2771; 0.3313 0.3711 0.2745; 0.0225 0.0057 0.2586; 0.5622 0.5467 0.2542; 0.9478 0.6552 0.2377; 0.2403 0.1869 0.2182; 0.6340 0.1694 0.2093", "Sr": "0.2018 0.8229 0.7680", "Zr": "0.7450 0.2772 0.7346; 0.1549 0.4029 0.7338; 0.6986 0.8489 0.7280; 0.5038 0.2145 0.6531; 0.0298 0.6646 0.6482; 0.4685 0.7612 0.6415; 0.9941 0.2112 0.6325; 0.8151 0.5804 0.5624; 0.3403 0.0262 0.5543; 0.7737 0.1293 0.5494; 0.2988 0.5752 0.5428; 0.1200 0.9440 0.4706; 0.6440 0.3934 0.4626; 0.0802 0.4933 0.4583; 0.6047 0.9413 0.4506; 0.4249 0.3121 0.3780; 0.9483 0.7597 0.3716; 0.3825 0.8635 0.3667; 0.9094 0.3076 0.3583; 0.7184 0.6841 0.2867; 0.2438 0.1326 0.2780; 0.6884 0.2353 0.2729; 0.2115 0.6827 0.2700"}}, "notes_on_the_results": {"doubts": ["With the host's own atoms put back, the film with the dopants in the top layer relaxes in PET-MAD to 1.18 eV over the undoped film, so its values probably include a lasting rearrangement of the host or its protons."]}, "run_times": ["a crystal's r²SCAN+rVV10 relaxation in VASP, with steps from PET-MAD (12 atoms): 274 s on 16 vCPUs (AMD EPYC).", "a search of the faces with the learned potential PET-MAD, 4 runs (72 to 84 atoms): 107 to 544 s each on 16 vCPUs (AMD EPYC, Intel Xeon).", "a film's r²SCAN+rVV10 relaxation in VASP, with steps from PET-MAD, 13 runs (72 to 84 atoms): 826 to 4,567 s each on 16 vCPUs (AMD EPYC).", "a search of the dopants' sites with the learned potential PET-MAD, 16 runs (83 atoms): 232 to 762 s each on 32 vCPUs (AMD EPYC, Intel Xeon).", "a search of the dopants' sites with the learned potential PET-MAD (83 atoms): 28 s on 8 vCPUs (AMD EPYC).", "a film's single points in VASP, in r²SCAN+rVV10, r²SCAN, PBEsol and the LDA, with Bader's charges by critic2, 4 runs (83 to 84 atoms): 1,921 to 2,741 s each on 16 vCPUs (AMD EPYC, Intel Xeon).", "a film's one-shot HSE06 single point in VASP, after one in r²SCAN+rVV10, 4 runs (83 to 84 atoms): 1,416 to 2,702 s each on 32 vCPUs (AMD EPYC, Intel Xeon).", "a crystal's single points in VASP, in r²SCAN+rVV10, r²SCAN, PBEsol and the LDA, with Bader's charges by critic2, 2 runs (2 to 12 atoms): 99 to 253 s each on 8 vCPUs (AMD EPYC).", "a crystal's one-shot HSE06 single point in VASP, after one in r²SCAN+rVV10, 3 runs (2 to 12 atoms): 41 to 276 s each on 8 vCPUs (AMD EPYC).", "a crystal's r²SCAN+rVV10 relaxation in VASP, with steps from PET-MAD (2 atoms): 77 s on 8 vCPUs (AMD EPYC).", "a crystal's single points in VASP, in r²SCAN+rVV10, r²SCAN, PBEsol and the LDA, with Bader's charges by critic2 (12 atoms): 179 s on 16 vCPUs (AMD EPYC)."]}